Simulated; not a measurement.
{"formula": "TaAlB4", "space_group": "P6/mmm", "property": "electric field gradients and quadrupole couplings", "method": {"name": "r²SCAN", "program": "dft", "known_error": "In our tests on 74 crystals, 83 quadrupole couplings of various elements lay typically 10% from the measured ones, and within 25% four times in five, though small ones can be far off."}, "notes": ["The gradients are for atoms at rest. Vzz is the tensor's principal value of largest size. A coupling is the size of eQVzz/h, for the isotope's tabulated quadrupole moment Q (Stone, IAEA, INDC(NDS)-0833, 2021).", "Spin–orbit coupling is left out, which can move the gradients at and beside Ta. In our tests it moved some heavy elements' by next to nothing, and Bi's in Bi₂Se₃ by over half."], "caution": "Some of these results are doubtful; see the notes after them.", "structure": {"cell": {"a": 2.991, "c": 6.818}, "sites": [["Ta", "1a", 0, 0, 0], ["Al", "1b", 0, 0, 0.5], ["B", "4h", "1/3", "2/3", 0.2606]], "relaxed_in": "r²SCAN", "starting_structure": "a calculated one, made by putting other elements into a structure from the Materials Project or the Crystallography Open Database and relaxing it with the learned potential PET-OMat"}, "values": {"sites": {"Ta": {"Vzz_1e21_V_per_m2": 11.4, "asymmetry": 0.0, "isotope": "181Ta", "quadrupole_coupling_size_MHz": 874, "highest_NQR_line_MHz": 187}, "Al": {"Vzz_1e21_V_per_m2": 0.92, "asymmetry": 0.0, "Vzz_axis": "along c", "isotope": "27Al", "quadrupole_coupling_size_MHz": 3.26, "highest_NQR_line_MHz": 0.979}, "B": {"Vzz_1e21_V_per_m2": 0.65, "asymmetry": 0.0, "isotope": "11B", "quadrupole_coupling_size_MHz": 0.638, "highest_NQR_line_MHz": 0.319}}}, "ground_state": {"method": "r²SCAN", "program": "dft", "energy_above_hull_meV_per_atom": 46, "magnetic_order": "none"}, "notes_on_the_results": {"notes": ["By Löwdin's projections, Al's p orbital along the axis of Vzz holds 0.41 electrons, and the two across it 0.49 each on average. These counts move charge from anions to cations, so they compare only between sites with like neighbours, and to about 0.03 electron. In our tests an imbalance of under 0.2 electron followed the gradient poorly.", "At Ta and B, a coarser mesh of k-points may change the gradient by up to a quarter, or by 0.04 × 10²¹ V/m² where it is small."]}, "run_times": {"this_property": ["r²SCAN single point with electric field gradients, 2 runs (6 atoms): 6 s (4,410 k-points) and 10 s (8,748 k-points) on 4 vCPUs (AMD EPYC).", "r²SCAN single point (6 atoms, 2,312 k-points): 5 s on 4 vCPUs (AMD EPYC).", "Together these used 84 vCPU-seconds."]}}